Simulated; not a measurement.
{"formula": "TiGeO4", "space_group": "Cmmm", "property": "point defect", "of": {"defect": "interstitial Ge"}, "method": {"name": "HSE06 supercell at one k-point, with the atoms held where r²SCAN left them after a search in PBEsol, and corrected for its size", "program": "VASP 6.6.1, with our DFT code for the band gap and the permittivities, and pydefect 0.10.1 for the correction", "known_error": "This sort of defect wasn't checked systematically, but donors' levels deeper than 0.1 eV were 0.3 eV from measured ones on average, and anion vacancies' 0.5 eV."}, "notes": ["Charges from +4 to 0 were calculated, in a supercell of 78 atoms whose images lie 9.5 Å apart. There, at one mean-value k-point, away from Γ, VASP relaxed 18 defect structures with PBEsol, and then, with r²SCAN, the best at each charge that the defect held. A relaxation stops, often at its first step in the second functional, once it is predicted to gain under 4 meV more in the first or 8 meV in the second, and that gain is counted. One that runs out of steps may have up to 50 meV left. The size correction (after Kumagai and Oba) uses a static permittivity of 23 to 109 by axis.", "Each charge's spin was chosen at a k-point that splits degenerate levels, and in PBEsol unless another came close there, so a higher one may be the true one. Only its likeliest places were calculated, so a lower one may have been missed. Only the nearest neighbours are listed, so longer bonds may be left out.", "In such a compound of Ti, HSE06's gap may be too wide as well as too narrow, and the levels' depths err with it.", "The remaining notes are on the crystal's structure and ground state.", "The gap in r²SCAN is typically 20 to 30% too narrow, by our tests."], "caution": "Some of these results are doubtful; see the notes after them.", "values": {"host_band_gap_eV": 2.9, "stable_charges": null, "transition_levels": [{"charges": "+4/+3", "above_valence_band_eV": 2.59, "below_conduction_band_eV": 0.3}, {"charges": "+3/+2", "above_valence_band_eV": null, "below_conduction_band_eV": null}, {"charges": "+2/+1", "above_valence_band_eV": null, "below_conduction_band_eV": null}, {"charges": "+1/0", "above_valence_band_eV": null, "below_conduction_band_eV": null}]}, "structure": {"cell": {"a": 6.384, "b": 6.42, "c": 2.894}, "sites": [["Ti", "2a", 0, 0, 0], ["Ge", "2c", 0.5, 0, 0.5], ["O", "4h", 0.2002, 0, 0.5], ["O", "4i", 0, 0.3098, 0]], "relaxed_in": "r²SCAN", "starting_structure": "a calculated one, made by putting other elements into a structure from the Materials Project or the Crystallography Open Database and relaxing it with the learned potential PET-OMat"}, "ground_state": {"method": "r²SCAN", "program": "our DFT code", "energy_above_hull_meV_per_atom": 15, "magnetic_order": "none"}, "notes_on_the_results": {"notes": ["VASP then ran HSE06 on two of the defect's structures and on the perfect cell, with the atoms held. Those are the states that were stable in r²SCAN or might become so, and the hybrid hasn't tested any other charge. The valence-band top is the perfect cell's highest level, moved by r²SCAN's step from its k-point to the true top, and the gap of 2.9 eV is HSE06's by our DFT code.", "As the Fermi level rises through the gap, the defect's charge seems to go from +4 to +3, then +2, then +1, then 0. (+4/+3) lies 2.59 eV above the valence-band top and 0.30 eV below the conduction-band bottom. (+3/+2) isn't settled: at a charge of +2, a further electron may well be held like the one before it, but this method can't show by how much. (+2/+1) isn't settled: at a charge of +2, a further electron may well be held like the one before it, but this method can't show by how much. (+1/0) isn't settled: at a charge of +1, a further electron may well be held like the one before it, but this method can't show by how much. It isn't known whether the defect can turn negative.", "Counting from the valence-band top, the study from r²SCAN's energies, in the same gap, has (+4/+3) at 2.39 eV; (+3/+2) not settled; (+2/+1) not settled; (+1/0) not settled. That study's energy at a charge of +3 isn't plain r²SCAN's, whose self-interaction tends to spread a carrier. The trapped electron's energy is taken from its orbital, as calculated in the same structure without that carrier. Not all of that study's levels are settled.", "At a charge of +3, with one unpaired electron and 80% of the atoms' spin on two Ti, it has 6 O at 1.81 to 1.93 Å. At a charge of +4, it has 6 O at 1.79 to 1.92 Å.", "With self-interaction taken out, the study in r²SCAN traps an electron 0.50 eV from the conduction-band bottom, at a charge of +3. Methods can differ by half an eV or more on such a carrier, even on one structure."]}, "run_times": {"this_property": ["Our DFT code, r²SCAN single point (6 atoms, 144 k-points): 5 s on 4 vCPUs (Intel Xeon 6975P-C).", "Our DFT code, HSE06 single point with band energies (6 atoms, 200 k-points, bands at 1 k-point): 20 s on 16 vCPUs (Intel Xeon).", "Our DFT code, r²SCAN single point with band energies (6 atoms, 432 k-points, bands at 4 k-points): 5 s on 4 vCPUs (AMD EPYC 9R45).", "Our DFT code, r²SCAN DFPT Γ-point phonons, permittivity and Born charges with their ground state (6 atoms, 252 k-points, further k-points of its own for the field's response): 43 s on 4 vCPUs (Intel Xeon 6975P-C).", "Our DFT code, r²SCAN DFPT Γ-point phonons with their ground state (6 atoms, 1,000 k-points): 91 s on 4 vCPUs (Intel Xeon Platinum 8488C).", "pydefect, finite-size charge corrections, 20 runs: 2 to 4 s each on 4 vCPUs, summing to 57 s.", "Its runs, timed or not, include those on the perfect crystal, and the semilocal search for the defect's structures."]}}